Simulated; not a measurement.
{"formula": "CrNi4Ru", "space_group": "C2/m", "property": "magnetocrystalline anisotropy and orbital moments", "method": {"name": "r²SCAN with spin–orbit coupling, in the projected form, by second variation, summed by tetrahedra", "program": "dft", "known_error": "On 20 ferromagnetic metals in our tests, given their measured structures and orders, it had the measured easy direction for 16 and the anisotropy constant within a factor of two for 10, but another order can reverse its sign. r²SCAN has no unique form for spins that can tilt. On 60 random magnets with small cells, in the DFT code but with smearing, older PAW data and coarser k-meshes, the spin–orbit part in its multicollinear form, which we trust less, differed from the projected form's by a median of 21%, and had the other sign for 6. In the projected form, second variation came within 10% of self-consistent runs for 56 of the 58 of those that had both."}, "notes": ["In the calculated order, spins are opposed in half of the Cr–Cr pairs at 4.35 Å and in all at 4.38 Å. The real crystal's pattern can be another.", "The anisotropy is for 0 K, and includes the dipolar energy. We haven't tested the orbital moments against measurements.", "An element's sites are numbered as they come in the structure.", "The remaining notes are on the crystal's structure and ground state.", "r²SCAN puts the magnetic metals Cr, Fe and Co too low in energy beside many of their compounds, so one that has been made can seem unstable, most of all where that element is among its competing phases.", "r²SCAN can give a metal moments that are too large, or that the real one lacks, and can choose the wrong order."], "caution": "Some of these results are doubtful; see the notes after them.", "structure": {"cell": {"a": 4.382, "b": 7.511, "c": 4.381, "beta": 109.7}, "sites": [["Cr", "2a", 0, 0, 0], ["Ni", "4g", 0, 0.3333, 0], ["Ni", "4h", 0, 0.1682, 0.5], ["Ru", "2d", 0, 0.5, 0.5]], "relaxed_in": "r²SCAN", "starting_structure": "a calculated one from the Alexandria database"}, "values": {"anisotropy_constant_MJ_per_m3": 0.051, "anisotropy_energy_meV_per_magnetic_atom": 0.022, "easy_axis": "[−0.05 −0.70 1]", "hard_axis": "[1 −0.31 −0.25]", "direction_is_clear_of_the_k_point_error": true, "orbital_moments_μB": {"spins along [−0.05 −0.70 1]": {"Cr": 0.007, "Ni1": 0.006, "Ni2": 0.004, "Ru": 0.029}, "spins along [0.83 0.34 1]": {"Cr": 0.006, "Ni1": 0.005, "Ni2": 0.007, "Ru": 0.02}}}, "ground_state": {"method": "r²SCAN", "program": "dft", "energy_above_hull_meV_per_atom": 57, "magnetic_order": "antiferromagnetic"}, "notes_on_the_results": {"notes": ["Spin–orbit coupling is added to the collinear state by second variation. In r²SCAN the spin moments within atomic spheres are Cr ±2.41, Ni1 ±0.06, Ni2 ±0.07, Ru ±0.48 μB. The magnetic atoms are taken to be those of Cr.", "The easiest direction is [−0.05 −0.70 1]. Spins along [0.83 0.34 1] cost 0.0217 meV per magnetic atom more, and along [1 −0.31 −0.25], the hardest, 0.2668. The barrier between the first two is K = 0.051 MJ/m³, to within about 0.014 from the k-points and how they are summed. The order has less symmetry than the crystal, and this is for the domain whose spins are reversed by the shortest step along [1 −1 0] and kept by that along [110].", "In meV per magnetic atom, the energy along [0.83 0.34 1] less that along [−0.05 −0.70 1] is made of +0.0102 from spin–orbit coupling in second variation with smearing, +0.0005 from removing the smearing and +0.0110 from the dipolar fields between the atoms (without a sample's shape). Half the change in each element's spin–orbit energy is Cr −0.0377, Ni +0.0802, Ru −0.0318. That splits what two elements cause together equally between them, and would add up to the first part if second order were exact.", "Orbital moments are means over a site's atoms, projected on orthogonalised (Löwdin) atomic orbitals, in second variation, and positive where parallel to the atom's spin.", "The elements' parts nearly cancel, so second variation may be far off a self-consistent result.", "The dipolar part is summed over the spin density of the run without spin–orbit coupling. It leaves out each atom's field on itself, taking an atom to be all the points that lie nearest to it. With touching spheres as the atoms, it would be +0.0113 meV per magnetic atom, in place of +0.0110.", "In its projected form, r²SCAN sees the spin density only along the direction that is being tested, so a tilt of the spins away from that direction has no exchange field.", "The finest k-mesh has 2,520 points. The directions' energies are summed on it by tetrahedra, which have no smearing but converge more slowly with the k-mesh. The density, the spin and orbital moments and the elements' shares have a Gaussian smearing of 0.1 eV. The PAW data and the cutoff, of 528 eV, are the defaults of the DFT code."]}, "run_times": {"this_property": ["r²SCAN single point (12 atoms, 315 k-points, spin-polarised): 20 s on 16 vCPUs (Intel Xeon).", "NumPy and SciPy, dipolar sum over the spin density: 3 s on 16 vCPUs (Intel Xeon).", "r²SCAN single point with force-theorem magnetic anisotropy, continued from the converged state (12 atoms, 315 k-points, 2,520-point k-mesh for the non-self-consistent bands, spin-polarised): 8.0 min on 16 vCPUs (Intel Xeon).", "Together these used 2.2 vCPU-hours."]}}